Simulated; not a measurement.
{"formula": "Nb6WAl", "space_group": "Amm2", "property": "Bader charges", "method": {"name": "r²SCAN, with Bader's analysis of the density", "program": "our DFT code", "known_error": "In our tests on over 100 crystals, our DFT code's and VASP's mean charges of an element differed by 0.01 e in the median, and by about 0.3 e at most, in perchlorates, where our DFT code's match a calculation with all the electrons."}, "notes": ["Sites are numbered by element in the order of the structure's list, and are given only where an element's atoms differ by 0.05 e or more.", "A Bader charge is not an oxidation state: in a salt it's usually smaller, and in an alloy it also counts how the atoms share the space.", "Our own script averages the atoms' charges, and gives any maximum of the density on a bond between two like atoms of a non-metal or metalloid to those atoms.", "Electrons between the atoms, as in an electride, count as an atom's unless the density has a maximum there.", "The values leave out spin–orbit coupling."], "structure": {"cell": {"a": 4.597, "b": 6.516, "c": 9.283}, "sites": [["Nb", "2a", 0, 0, 0], ["Nb", "2b", 0.5, 0, 0.2586], ["Nb", "4d", 0, 0.2411, 0.2581], ["Nb", "4e", 0.5, 0.2455, 0.5071], ["W", "2a", 0, 0, 0.5158], ["Al", "2b", 0.5, 0, 0.7592]], "relaxed_in": "r²SCAN", "starting_structure": "a calculated one from the Alexandria database"}, "values": {"mean_charges_e": {"Nb": 0.19, "W": -1.0, "Al": -0.12}, "charges_of_unlike_sites_e": {"Nb1": 0.1, "Nb2": -0.02, "Nb3": 0.28, "Nb4": 0.25}, "mean_basin_volumes_Å3": {"Nb": 17.1, "W": 21.4, "Al": 15.2}}, "ground_state": {"method": "r²SCAN", "program": "our DFT code", "energy_above_hull_meV_per_atom": 44, "magnetic_order": "none"}, "run_times": {"this_property": ["Our DFT code, r²SCAN single point with Bader charges (8 atoms, 672 k-points): 43 s on 4 vCPUs (Intel Xeon)."]}}